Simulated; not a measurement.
{"formula": "RbV(HPO3)2", "space_group": "Cmc2_1", "property": "band gap", "method": {"name": "HSE06, without phonons or spin–orbit coupling", "program": "dft", "known_error": "In our tests on seven magnetic oxides of Ti or V, HSE06's gap was 0.9 to 2.2 eV wider than the measured one."}, "notes": ["Excitations within a partly filled d shell can absorb light far below this gap.", "Coordinates of k are in the reciprocal axes of the conventional cell.", "The remaining notes are on the crystal's structure and ground state.", "r²SCAN+U can choose the wrong magnetic order, or give one to a crystal that really has none.", "With a U, an order of the d orbitals can distort a crystal far more than it really does."], "caution": "The crystal's structure or ground state is in some doubt; see the notes after the results.", "values": {"band_gap_eV": 2.95, "gap_type": "direct", "valence_top_at": "zone-boundary point k = (0, 1, 0)", "conduction_bottom_at": "zone-boundary point k = (0, 1, 0)", "least_direct_gap_eV": 2.95, "sizes_of_the_largest_moments_within_atomic_spheres_μB": {"V": 1.57}}, "structure": {"cell": {"a": 5.333, "b": 9.34, "c": 12.702}, "sites": [["Rb", "4a", 0, 0.1642, 0], ["V", "4a", 0, 0.1682, 0.2944], ["H", "4a", 0, 0.1671, 0.5598], ["H", "4a", 0, 0.498, 0.7391], ["P", "4a", 0, 0.1661, 0.6702], ["P", "4a", 0, 0.4977, 0.8486], ["O", "4a", 0, 0.0095, 0.7011], ["O", "4a", 0, 0.3476, 0.3879], ["O", "8b", 0.2354, 0.4177, 0.8868], ["O", "8b", 0.2377, 0.2461, 0.7015]], "relaxed_in": "r²SCAN+U (U = 1 eV on V)", "starting_structure": "a calculated one from the Materials Cloud three-dimensional crystals database, as copied in the data set Massive Atomic Diversity"}, "ground_state": {"method": "r²SCAN+U", "program": "dft", "energy_above_hull_meV_per_atom": 0, "band_gap_eV": 1.28, "magnetic_order": "ferromagnetic", "kind_of_order_is_decided_in_this_method": false}, "notes_on_the_results": {"notes": ["Both edges belong to the majority spin.", "The conduction bands are as low at Γ, to within 0.01 eV.", "The remaining notes are on the crystal's structure and ground state.", "The crystal's relaxation began in space group P6_3mc with 24 atoms in the primitive cell, and didn't keep that symmetry.", "The magnetic order is undecided, since the lowest states are too close to rank with confidence.", "The gap depends on the order: in r²SCAN+U and on the same k-points, another state, with opposed spins and no net moment, has a gap that is 0.32 eV wider."]}, "run_times": {"this_property": ["HSE06 single point (24 atoms, 32 k-points, spin-polarised): 71 s on 16 vCPUs (AMD EPYC)."]}}